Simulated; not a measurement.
{"formula": "C12H14Cl2Te", "space_group": "P-1", "property": "orbital make-up of the electronic states", "method": {"name": "r²SCAN+rVV10, with Löwdin's projections of the states", "program": "our DFT code", "known_error": "In our tests on 61 crystals, our DFT code and VASP agreed within 0.05 eV on a centre and 1 point on a share nine times in ten, but another choice of orbitals often changes a share by 10 to 60% of itself, and typically moves a centre by 0.1 eV, or by 0.3 for an early metal's d and 0.7 for a metal's p."}, "notes": ["Our DFT code projects the states on free atoms' orbitals, made orthogonal by Löwdin's method, and our own script averages over energy, so counts and shares are approximate.", "A shell's centre is the mean energy of the middle 80% of its filled states, over all its element's atoms, and its marks are the means around their 10% and 90% points. Its count includes its share of the bonds, so a formally empty shell has one too.", "Energies are from the valence-band top, and states are counted down to −12 eV, or −17 for C 2p, Te 5s, Te 5p and Cl 3p. A shell may have gaps between its marks, so its centre is a mean and needn't be a level. Weight in a distant band can pull a mark far out, and the centre too.", "The shares of the highest filled and the lowest empty state are means over any states that are degenerate with them. Those within 0.3 eV can differ, since a flatter band nearby can outweigh that state.", "The rest of the states lies in shells that aren't named, such as most elements' outer s, or in no orbital, as between the atoms.", "These states are calculated without spin–orbit coupling, which would split Te 5p.", "The remaining notes are on the crystal's structure and ground state.", "In a crystal of molecules, the gap in r²SCAN+rVV10 was typically 35 to 45% narrower than by G₀W₀ in our tests."], "structure": {"cell": {"a": 8.475, "b": 8.695, "c": 10.384, "alpha": 112.56, "beta": 106.67, "gamma": 96.55}, "sites": [["C", "2i", 0.0884, 0.4501, 0.2986], ["C", "2i", 0.1121, 0.4832, 0.1708], ["C", "2i", 0.1104, 0.2424, 0.4144], ["C", "2i", 0.1369, 0.2843, 0.2926], ["C", "2i", 0.2345, 0.94, 0.2227], ["C", "2i", 0.2692, 0.8771, 0.1111], ["C", "2i", 0.3113, 0.8885, 0.8912], ["C", "2i", 0.3107, 0.8035, 0.982], ["C", "2i", 0.3567, 0.8163, 0.7671], ["C", "2i", 0.3543, 0.6452, 0.9457], ["C", "2i", 0.4014, 0.66, 0.7323], ["C", "2i", 0.3995, 0.5746, 0.8214], ["H", "2i", -0.0234, 0.2068, 0.3998], ["H", "2i", 0.0439, 0.5595, 0.7081], ["H", "2i", 0.0374, 0.3742, 0.0631], ["H", "2i", 0.0612, 0.1782, 0.1829], ["H", "2i", 0.0725, 0.5975, 0.1691], ["H", "2i", 0.1673, 0.5581, 0.4064], ["H", "2i", 0.1815, 0.3441, 0.5267], ["H", "2i", 0.2457, 0.5011, 0.1811], ["H", "2i", 0.2702, 0.297, 0.3017], ["H", "2i", 0.2779, 1.0109, 0.9197], ["H", "2i", 0.36, 0.8831, 0.6983], ["H", "2i", 0.35, 0.5786, 0.0145], ["H", "2i", 0.4315, 0.4516, 0.7922], ["H", "2i", 0.437, 0.6044, 0.6352], ["Te", "2i", 0.2042, 0.0243, 0.4221], ["Cl", "2i", 0.1079, 0.1587, 0.7157], ["Cl", "2i", 0.4953, 0.2279, 0.5461]], "relaxed_in": "r²SCAN+rVV10", "starting_structure": "a measured one from the Crystallography Open Database"}, "values": {"filled_shells": {"C 2p": {"electrons_per_atom": 3.2, "centre_eV": null, "lower_mark_eV": null, "upper_mark_eV": -0.8}, "H 1s": {"electrons_per_atom": 0.7, "centre_eV": -4.69, "lower_mark_eV": -9.5, "upper_mark_eV": -1.9}, "Te 5s": {"electrons_per_atom": 1.7, "centre_eV": -10.74, "lower_mark_eV": -15.4, "upper_mark_eV": -2.4}, "Te 5p": {"electrons_per_atom": 2.9, "centre_eV": null, "lower_mark_eV": null, "upper_mark_eV": -1.2}, "Cl 3p": {"electrons_per_atom": 5.5, "centre_eV": -1.77, "lower_mark_eV": -4.1, "upper_mark_eV": -0.9}}, "shares_within_0.3_eV_of_the_valence_band_top_percent": {"C 2p": 90, "Cl 3p": 8, "Te 5p": 1, "the rest": 1}, "shares_within_0.3_eV_of_the_conduction_band_bottom_percent": {"C 2p": 35, "Te 5p": 34, "Cl 3p": 24, "H 1s": 1, "the rest": 6}, "shares_of_the_highest_filled_state_percent": {"C 2p": 92, "Cl 3p": 7, "the rest": 1}, "shares_of_the_lowest_empty_state_percent": {"Te 5p": 36, "C 2p": 32, "Cl 3p": 24, "H 1s": 1, "the rest": 6}}, "ground_state": {"method": "r²SCAN+rVV10", "program": "our DFT code", "energy_above_hull_meV_per_atom": 174, "magnetic_order": "none"}, "notes_on_the_results": {"notes": ["Part of C 2p lies far down, among the s bands, which pull its lower mark down to −10.6 eV, and can pull its centre too, which comes out at −4.32 eV, so neither is given as a value.", "Part of Te 5p lies far down, among the s bands, which pull its lower mark down to −10.9 eV, and can pull its centre too, which comes out at −4.46 eV, so neither is given as a value.", "The remaining notes are on the crystal's structure and ground state.", "Its volume ends 6% smaller than in the measured structure from which it began. The calculation leaves out thermal and zero-point expansion."]}, "run_times": {"this_property": ["Our DFT code, r²SCAN+rVV10 single point with density of states (58 atoms, 48 k-points, 7×7×7 k-mesh for the density of states): 3.8 min on 16 vCPUs (Intel Xeon)."]}}